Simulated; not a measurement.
{"formula": "ScMg2Pd5", "space_group": "I4/mmm", "property": "barrier to an atom's migration", "of": {"atom": "Pd", "mechanism": "vacancy", "path": "the easiest"}, "method": {"name": "r²SCAN in a supercell, on paths from nudged elastic bands in the learned potential PET-MAD", "program": "The DFT code, with UPET 0.3.1 and ASE 3.30 for the paths", "known_error": "For vacancies in eight pure metals in our tests, plain r²SCAN missed measured barriers by 0.12 eV on average."}, "notes": ["The barrier is the least energy, above the lowest form of one isolated vacancy, at which the hops that were found join into an endless path. The energy to make the vacancy, its binding to other defects, and zero-point motion are left out.", "The supercell has 72 atoms and repeats every 11.4 Å, with the crystal's lattice held. The vacancy is neutral, since the crystal is a metal.", "The potential's own figures, the neighbours at the saddle and the size corrections come from structures that the learned potential PET-MAD relaxed and DFT didn't. The potential was trained on r²SCAN.", "Each energy has its own size correction, for the strain between the defect and its periodic copies, which the potential finds in a cell of 288 atoms.", "An element's sites are numbered in the order in which the structure lists them.", "The search follows a limited number of forms and hops, and can miss a lower path.", "Fixed settings of the search for hops, unless a run says otherwise: BFGS relaxes the defect's forms to 0.015 eV/Å or for 150 steps, whichever comes first. Each hop is first relaxed halfway along, in up to 5 of the roomiest ways past the atoms in between. Only hops that may bear on a barrier, and a few more, get a band, by one of those ways. Another way gets one only if its middle lies below that band's top, so a lower way can be missed. A band starts with 5 to 9 images between its ends, and has springs of 1 eV/Å² and the improved tangent. FIRE moves it to 0.3 eV/Å or for 25 steps, and then, with its top image climbing and looser limits for the others, to 0.04 eV/Å or for 80 steps. A band that passes a resting place is split there. A top image that hasn't settled is then moved on its own, by BFGS. A hop is given up if its ends relax to other places, if over 0.12 eV/Å is left on its top image, or if an atom jumps over 2.2 Å between images. In a larger cell BFGS relaxes each form and saddle to 0.01 eV/Å or for 110 steps, with a saddle kept from moving along its unstable mode, or along its band if none is found. It counts as lost there if its fastest atom's distance to one of its 4 nearest neighbours changes by over 0.3 Å. Any band still running 120 minutes into the search is stopped, and so is any relaxation at 180 minutes.", "Fixed settings of the denser bands in PET-MAD: up to 12 hops that still have no saddle, and may decide the easiest path or the barrier that was asked for, get such bands from two starts, and keep the lower. Those have 7 to 35 images between their ends, whatever number the run has set, and springs of 5 eV/Å². FIRE moves them whole for up to 250 steps, and only then do their top images climb, by BFGS. They are given up 220 minutes into the search, and in this potential the search's other two limits on time are 180 minutes longer than usual.", "Fixed settings of DFT's correction of a hop: it takes up to 10 quasi-Newton steps, which start from the potential's force constants and move no atom over 0.2 Å. They end once the next is predicted to change the energy by under 0.02 eV, or 0.06 after the last that is allowed, and that change is added. A saddle whose first forces reach 0.15 eV/Å (rms) is also tested by a step off it, if any step is left."], "values": {"barrier_eV": 0.86, "path_crosses_the_crystal": "in the ab plane", "hops_calculated_in_DFT": [{"between": "Pd2 and Pd1", "length_Å": 2.82, "direction": "in the ac plane", "saddle_above_the_lowest_form_eV": 0.86}], "energy_above_the_lowest_form_eV": {"Pd2": 0.0, "Pd1": 0.01}, "neighbours_of_the_moving_atom": {"at_the_limiting_saddle": "2 Sc at 2.64 Å, 4 Pd at 2.70 to 3.01 Å and 1 Mg at 2.82 Å", "nearest_other_atom_there": "Pd at 3.20 Å", "nearest_Sc_there_had_they_not_moved": "2.47 Å", "nearest_Sc_when_it_is_on_its_lattice_site": "4 at 2.93 Å"}, "size_correction_in_the_barrier_eV": 0.02, "by_the_learned_potential_alone": {"barrier_eV": 0.9, "energies_along_the_limiting_hop_without_size_correction_eV": [0.0, 0.21, 0.63, 0.88, 0.69, 0.27, 0.08], "limiting_hop_bows_by_Å": 0.0}}, "structure": {"cell": {"a": 4.14, "c": 14.631}, "sites": [["Sc", "2a", 0, 0, 0], ["Mg", "4e", 0, 0, 0.2514], ["Pd", "2b", 0, 0, 0.5], ["Pd", "8g", 0, 0.5, 0.1305]], "relaxed_in": "r²SCAN", "starting_structure": "a calculated one from the Alexandria database"}, "ground_state": {"method": "r²SCAN", "program": "dft", "energy_above_hull_meV_per_atom": 33, "magnetic_order": "none"}, "notes_on_the_results": {"notes": ["As the potential relaxes it, without DFT, the vacancy is lowest at Pd2. It is 0.06 eV higher at Pd1.", "For the lowest vacancy, the limiting saddle and the other form, DFT's energy is that of a structure which the potential relaxed and DFT didn't, since DFT's forces on it were already small. Only hops between Pd's own sites were tried, though in an alloy a path through another element's may be lower.", "On the potential's vacancy and saddle, r²SCAN found forces of 0.03 eV/Å (rms), for which the change from relaxing, under 0.02 eV, was only estimated.", "Of 8 candidate hops, the potential has a finished band for 7. The search dropped 1 of the 8 beforehand, for lying over about 5 eV halfway or for sliding to another resting place. With no correction for the cell's size, it has the limiting hop's top at 0.88 eV. The lowest hops that this calculation left to the potential are one from Pd2 to Pd2, of 2.93 Å along ⟨110⟩, with its top at 1.39 eV; one from Pd2 to Pd2, of 3.82 Å along c, at 3.06 eV; one from Pd2 to Pd2, of 4.14 Å along a, at 3.15 eV.", "Joining hops into one network in all three directions takes 3.23 eV, by a calculation that rests partly on structures which only the potential relaxed.", "In the supercell the potential has 0.88 eV for the saddle that limits its own easiest path, and on the same structures, with no atom moved, a second potential, PET-OMat, has 0.89 eV."]}, "run_times": {"this_property": ["The learned potential PET-MAD, relaxations and nudged elastic bands for a vacancy's hops, then single points of the smaller cell in PET-OMat (71 atoms, at least 7 paths, minima and saddles relaxed again with 287 atoms): 8.5 min on 16 vCPUs (Intel Xeon).", "The learned potential PET-MAD, finite-difference Hessian to precondition DFT's steps, 3 runs (71 atoms): 50 to 52 s each on 4 vCPUs (Intel Xeon), summing to 2.6 min.", "r²SCAN single point, 3 runs (71 atoms, 75 k-points): 62 s to 2.5 min each on 16 vCPUs, summing to 5.7 min.", "Together these used 4.0 vCPU-hours."]}}